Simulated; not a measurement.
{"formula": "Ce3Ga3Ge2O10S3", "space_group": "C2", "property": "relaxed structure and ground state", "method": {"name": "revPBE+D3", "program": "dft", "in_general": "The crystal is relaxed with density functional theory in a plane-wave PAW code, using revPBE+D3, with spin. That is revPBE, a GGA functional, with the D3(BJ) correction for dispersion forces. DFT starts from a learned potential's guess (PET-MAD or PET-OMat) where that lies near the starting structure, and from the starting structure too where the guess goes far. A few collinear magnetic orders are tried wherever a moment survives, and the relaxation keeps the starting symmetry unless such an order lowers it. All this is at 0 K, for perfectly ordered crystals, without zero-point energy, spin–orbit coupling or a Hubbard U.", "caveats": ["The starting structure is from Yan et al., Dalton Transactions, 2025, doi:10.1039/d5dt01100k."]}, "notes": ["Ce's 4f electrons are in the valence. Functionals often place such levels poorly, and we haven't tested revPBE+D3 on them."], "caution": "Some of these results are doubtful; see the notes after them.", "structure": {"cell": {"a": 22.931, "b": 10.134, "c": 14.766, "beta": 130.02}, "sites": [["Ce", "4c", 0.0096, 0, 0.3851], ["Ce", "4c", 0.0156, 0.9951, 0.8905], ["Ce", "4c", 0.1764, 0.5551, 0.052], ["Ce", "4c", 0.1784, 0.5755, 0.5524], ["Ce", "4c", 0.1893, 0.5302, 0.3142], ["Ce", "4c", 0.1944, 0.5296, 0.8195], ["Ga", "2a", 0, 0.5605, 0], ["Ga", "2b", 0, 0.5549, 0.5], ["Ga", "4c", 0.0001, 0.5577, 0.748], ["Ga", "4c", 0.0944, 0.2698, 0.0963], ["Ga", "4c", 0.0947, 0.2693, 0.3463], ["Ga", "4c", 0.0965, 0.2705, 0.8439], ["Ga", "4c", 0.0967, 0.27, 0.5959], ["Ge", "4c", 0.1664, 0.8632, 0.6609], ["Ge", "4c", 0.1658, 0.8673, 0.4189], ["Ge", "4c", 0.1667, 0.8617, 0.923], ["Ge", "4c", 0.1666, 0.8651, 0.1638], ["O", "2a", 0, 0.1844, 0], ["O", "2b", 0, 0.1898, 0.5], ["O", "4c", 0.0014, 0.1874, 0.7496], ["O", "4c", 0.0781, 0.9451, 0.3138], ["O", "4c", 0.0787, 0.9383, 0.1023], ["O", "4c", 0.0804, 0.9379, 0.8089], ["O", "4c", 0.0802, 0.9444, 0.5939], ["O", "4c", 0.0875, 0.4547, 0.0914], ["O", "4c", 0.0889, 0.4545, 0.3407], ["O", "4c", 0.0886, 0.4546, 0.8339], ["O", "4c", 0.0898, 0.4542, 0.5882], ["O", "4c", 0.1632, 0.895, 0.0396], ["O", "4c", 0.1695, 0.6998, 0.3928], ["O", "4c", 0.1703, 0.6961, 0.6946], ["O", "4c", 0.172, 0.8393, 0.5457], ["O", "4c", 0.1731, 0.6917, 0.9127], ["O", "4c", 0.1728, 0.6942, 0.1845], ["O", "4c", 0.2476, 0.9623, 0.4807], ["O", "4c", 0.249, 0.9518, 0.9797], ["O", "4c", 0.2486, 0.9557, 0.764], ["O", "4c", 0.2486, 0.9571, 0.2706], ["S", "4c", 0.0092, 0.687, 0.3854], ["S", "4c", 0.0117, 0.6857, 0.8855], ["S", "4c", 0.155, 0.1857, 0.5298], ["S", "4c", 0.1571, 0.2052, 0.0323], ["S", "4c", 0.1621, 0.216, 0.2882], ["S", "4c", 0.1669, 0.2181, 0.7907]], "relaxed_in": "revPBE+D3", "starting_structure": "a measured one, from a paper's table", "before_relaxation": {"space_group": "P-62c", "cell": {"a": 10.099, "c": 7.474}, "sites": [["Ce", "6h", 0.0232, 0.3805, 0.25], ["Ga", "6g", 0.8097, 0, 0], ["Ge", "4f", "1/3", "2/3", 0.0131], ["O", "2c", "1/3", "2/3", 0.25], ["O", "6g", 0.177, 0, 0], ["O", "12i", 0.1599, 0.5038, 0.5337], ["S", "6h", 0.014, 0.6902, 0.25]]}}, "values": {"volume_Å3_per_atom": 15.64, "density_g_per_cm3": 5.21, "formation_energy_eV_per_atom": -2.062, "band_gap_eV": 0.14, "least_direct_gap_eV": 0.14, "magnetic_order": "ferrimagnetic", "net_spin_moment_μB_per_formula_unit": 2.0, "largest_atomic_spin_moment_μB": 0.93}, "notes_on_the_results": {"notes": ["Relaxed Ce₃Ga₃Ge₂O₁₀S₃: space group C2, 84 atoms in the primitive cell, 15.64 Å³ per atom, 5.21 g/cm³", "The crystal began in space group P-62c with 42 atoms in the primitive cell, and lost some of that symmetry.", "Neighbours: Ce1 and Ce3 have 6 O at 2.29 to 2.67 Å and 2 S at 3.17 to 3.21 Å [more O from 3.28 Å]. Ce2, Ce4 and Ce6 have 7 O at 2.29 to 2.85 Å and 2 S at 3.14 to 3.27 Å [more S from 3.84 Å]. Ce5 has 7 O (6 at 2.28 to 2.68 and 1 at 3.11 Å) and 2 S at 3.16 and 3.22 Å [1 more S at 3.87 Å]. Ga1, Ga2, Ga3, Ga4, Ga5, Ga6 and Ga7 have 2 O at 1.87 to 1.88 Å (110 to 114° apart) and 2 S at 2.25 to 2.28 Å [GaO₂S₂ tetrahedron, angles 104 to 114°]. Ge1, Ge2, Ge3 and Ge4 have 4 O at 1.74 to 1.81 Å [GeO₄, with angles of 95 to 117°]. O1, O2, O3, O8, O9, O10 and O11 have 2 Ga at 1.87 to 1.88 Å (125 to 129° apart) and 2 Ce at 2.64 to 2.73 Å. O4, O5, O6, O7, O14, O16, O17, O18, O19, O20 and O21 have 1 Ge at 1.74 to 1.76 Å and 2 Ce at 2.29 to 2.54 Å. O12 has 2 Ge at 1.81 Å (159° apart) and 2 Ce at 2.78 and 2.85 Å. O13 has 1 Ge at 1.76 Å and 2 Ce at 2.28 and 2.56 Å. O15 has 2 Ge at 1.80 and 1.81 Å (162° apart) and 2 Ce at 2.68 and 3.11 Å. S1, S2, S3, S4, S5 and S6 have 2 Ga at 2.25 to 2.28 Å (107 to 112° apart) and 2 Ce at 3.14 to 3.27 Å. The shortest Ga–Ga distance is 3.32 Å, Ce–Ge 3.42 Å, Ge–Ge 3.56 Å, Ce–Ga 3.60 Å and Ce–Ce 3.69 Å.", "Formation energy: −2.062 eV per atom, from fcc Ce (space group Fm-3m), α-Ga (space group Cmce), Ge (space group Fd-3m), O₂ molecules and orthorhombic S₈ (space group Fddd).", "Magnetism: ferrimagnetic, with a net moment of 2.00 μB per formula unit (μ₀M = 0.071 T). Spins are parallel out to 3.69 Å, and opposed in all of the Ce4–Ce5 pairs at 3.71 Å and in none of the Ce3–Ce6 pairs at 3.72 Å. The moments within atomic spheres, whose radii are about 0.4 of each atom's shortest bond and so grow with it, are Ce1 0.91, Ce2 0.93, Ce4 −0.91, Ce3 0.91, Ce5 0.90, Ce6 0.92 μB.", "This is the lowest state found from 17 collinear starts. On the structure to which parallel spins first relaxed, rougher runs with fewer k-points give the states these energies in meV per Ce, by the share of Ce–Ce pairs that are opposed: half at 3.71 Å, 2/3 at 5.18 Å and none at 5.95 Å, −39; half at 3.71 Å, 2/3 at 5.18 Å and 2/3 at 5.95 Å, −39; half at 3.71 Å, none at 5.18 Å and none at 5.95 Å, −37; half at 3.71 Å, none at 5.18 Å and 2/3 at 5.95 Å, −37; parallel, 0; all at 3.71 Å, none at 5.18 Å and none at 5.95 Å, +33. The order that ends lowest has 1/3 at 3.71 Å, 1/3 at 5.18 Å and 1/3 at 5.95 Å opposed. With each relaxed and with the full k-points, this state lies 1.7 meV per Ce below parallel spins. The list leaves out further states, from +1.6 up.", "Parallel spins gain 43 meV per Ce by a distortion that changes the crystal's symmetry, to which an opposed order led, and the comparison allows for that. Much of that gain may come from another filling of the f orbitals, and not from the atoms' moves.", "The list is from before parallel spins gained 43 meV per Ce, so its differences hold much of that gain, and aren't couplings of the spins.", "Band gap (revPBE+D3): 0.14 eV, direct, at Γ. Both edges belong to the majority spin. The valence bands are as high at a point near k = (0.08, 0.39, 0), to within 0.01 eV. Here k is in the reciprocal axes of the conventional cell."], "on_the_method": {"caveats": ["Its ground state is ferrimagnetic by opposed spins, unequal in size or number, on sites that are all alike in the starting structure."]}}, "run_times": {"this_calculation": ["The learned potential PET-MAD, first guess at the structure, which DFT may not use (42 atoms): 15 s on 4 vCPUs (AMD EPYC).", "revPBE+D3 single point, 3 runs (42 atoms): from 82 s (36 k-points, light settings) to 5.9 min (36 k-points, spin-polarised, light settings) on 4 vCPUs, summing to 11 min.", "revPBE+D3 single point, 20 runs (spin-polarised): from 1.9 min (84 atoms, 18 k-points, light settings) to 28 min (84 atoms, 32 k-points, light settings) on 16 vCPUs, summing to 3.3 h.", "revPBE+D3 single point, 4 runs (84 atoms, spin-polarised): from 43 min (36 k-points) to 2.5 h (32 k-points, light settings) on 32 vCPUs, summing to 6.6 h.", "revPBE+D3 relaxation (42 atoms, 80 k-points, spin-polarised, 8 steps): 9.8 min on 16 vCPUs (AMD EPYC).", "revPBE+D3 relaxation (84 atoms, 3×3×3 k-mesh, spin-polarised, 21 steps): 5.7 h on 32 vCPUs (AMD EPYC).", "revPBE+D3 single point, with its SCF unconverged, 6 runs (spin-polarised): from 3.5 min (42 atoms, 36 k-points, light settings) to 61 min (84 atoms, 32 k-points, light settings) on 16 vCPUs, summing to 3.7 h.", "revPBE+D3 relaxation, with its SCF unconverged (84 atoms, 3×3×3 k-mesh, spin-polarised): 40 min on 16 vCPUs (Intel Xeon).", "revPBE+D3 single point with band energies, with its SCF unconverged, 2 runs (84 atoms, 36 k-points, spin-polarised): 43 min (bands at 47 k-points) and 62 min (bands at 19 k-points) on 16 vCPUs.", "revPBE+D3 single point with band energies, 2 runs (84 atoms, 36 k-points, spin-polarised): 1.8 h (bands at 19 k-points) and 2.0 h (bands at 47 k-points) on 16 vCPUs (Intel Xeon).", "s-dftd3, D3 dispersion energies at several volumes (84 atoms): 1 s on 4 vCPUs (AMD EPYC).", "Together these used 608 vCPU-hours."]}}